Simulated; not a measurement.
{"formula": "Sr3AgO4", "space_group": "P4/mmm", "property": "electric field gradients and quadrupole couplings", "method": {"name": "r²SCAN", "program": "dft", "known_error": "In our tests on 74 crystals, none a known magnet or with a U, 83 quadrupole couplings lay typically 10% from the measured ones, but small ones can be far off, and in four salts with nearly degenerate d orbitals Fe's Mössbauer splittings were mostly 1.6 to 3 times too large."}, "notes": ["The gradients are for atoms at rest. Vzz is the tensor's principal value of largest size. A coupling is the size of eQVzz/h, for the isotope's tabulated quadrupole moment Q (Stone, IAEA, INDC(NDS)-0833, 2021). A site's number counts its element's sites in the structure's order.", "The gradients are those of the magnetic state, whose order, uneven filling of the orbitals or slight distortion can give a site a gradient or an asymmetry that the structure's symmetry forbids. Where it makes a site's atoms differ, the largest is given. An NQR line leaves out the hyperfine field of that order, which would split it.", "The remaining notes are on the crystal's structure and ground state.", "Without a U, r²SCAN can turn an insulating oxide or halide with moments into a metal.", "r²SCAN can give a metal moments that are too large, or that the real one lacks, and can choose the wrong order."], "caution": "Some of these results are doubtful; see the notes after them.", "structure": {"cell": {"a": 3.603, "c": 9.933}, "sites": [["Ag", "1a", 0, 0, 0], ["Sr", "1b", 0, 0, 0.5], ["Sr", "2h", 0.5, 0.5, 0.2355], ["O", "1c", 0.5, 0.5, 0], ["O", "1d", 0.5, 0.5, 0.5], ["O", "2g", 0, 0, 0.238]], "relaxed_in": "r²SCAN", "starting_structure": "a calculated one from the Alexandria database"}, "values": {"sites": {"Ag": {"Vzz_1e21_V_per_m2": null}, "Sr1": {"Vzz_1e21_V_per_m2": 5.87, "asymmetry": 0.0, "isotope": "87Sr", "quadrupole_coupling_size_MHz": 43.3, "highest_NQR_line_MHz": 7.22}, "Sr2": {"Vzz_1e21_V_per_m2": -3.68, "asymmetry": 0.0, "isotope": "87Sr", "quadrupole_coupling_size_MHz": 27.1, "highest_NQR_line_MHz": 4.52}, "O1": {"Vzz_1e21_V_per_m2": -13.4, "asymmetry": 0.0, "Vzz_axis": "along c (towards a neighbouring Sr)", "isotope": "17O", "quadrupole_coupling_size_MHz": 8.28, "highest_NQR_line_MHz": 2.49}, "O2": {"Vzz_1e21_V_per_m2": 0.41, "asymmetry": 0.0, "Vzz_axis": "along c (towards a neighbouring Sr)", "isotope": "17O", "quadrupole_coupling_size_MHz": 0.256, "highest_NQR_line_MHz": 0.077}, "O3": {"Vzz_1e21_V_per_m2": 8.6, "asymmetry": 0.0, "Vzz_axis": "along c (along its bonds to Ag and Sr)", "isotope": "17O", "quadrupole_coupling_size_MHz": 5.32, "highest_NQR_line_MHz": 1.6}}}, "ground_state": {"method": "r²SCAN", "program": "dft", "energy_above_hull_meV_per_atom": 98, "magnetic_order": "antiferromagnetic", "kind_of_order_is_decided_in_this_method": false}, "notes_on_the_results": {"notes": ["In 10²¹ V/m², Vzz comes out as −0.13 (asymmetry 0.00) at Ag. That isn't given as a value, since it changes much with the k-points.", "By Löwdin's projections, O1's p orbital along the axis of Vzz holds 1.81 electrons, and the two across it 1.54 each on average; O2's p orbital along the axis of Vzz holds 1.67 electrons, and the two across it 1.67 each on average; O3's p orbital along the axis of Vzz holds 1.53 electrons, and the two across it 1.72 each on average. These counts move charge from anions to cations, so they compare only between sites with like neighbours, and to about 0.03 electron. In our tests such counts followed large changes of a gradient, but not always those of about 10%.", "At Sr1 and Sr2, a coarser mesh of k-points may change the gradient by up to a quarter, or by 0.04 × 10²¹ V/m² where it is small.", "The remaining notes are on the crystal's structure and ground state.", "The magnetic order is undecided, since the lowest states are too close to rank with confidence.", "Its largest moments lie on anions, and r²SCAN could have missed a gap that needs a distortion, or an order of the orbitals or charges."]}, "run_times": {"this_property": ["r²SCAN single point with electric field gradients, 2 runs (16 atoms, spin-polarised): 19 s (392 k-points) and 25 s (784 k-points) on 16 vCPUs (AMD EPYC).", "r²SCAN single point (16 atoms, 392 k-points, spin-polarised): 28 s on 16 vCPUs (Intel Xeon).", "Together these used 19 vCPU-minutes."]}}